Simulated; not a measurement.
{"formula": "Ba4LaTi5O15", "space_group": "C2/m", "property": "magnetic ground state among collinear orders", "method": {"name": "r²SCAN+U (U = 1.4 eV on Ti)", "program": "dft", "known_error": "On oxides and halides with a U in our tests, it told rightly whether a magnet has a net moment or is an antiferromagnet in 158 of 184, missed measured ordered moments by 0.3 μB on average, and gave an order to 10 of 11 that really have none. Its competing phases and elements may have used any of our builds. Put on one zero, their energies agreed within 0.13 meV per atom in nine of ten, but about one magnetic run in fifty ended in another state."}, "notes": ["The moments are spins alone, and a site's is that within a sphere whose radius is about 0.4 of its atom's shortest bond.", "A label such as Ti1 counts that element's sites, in the structure's order.", "The polarisation is averaged over about 0.1 eV."], "caution": "Some of these results are doubtful; see the notes after them.", "values": {"magnetic_order": "ferromagnetic", "kind_of_order_is_decided_in_this_method": true, "net_moment_μB_per_formula_unit": 0.99, "magnetisation_T": 0.037, "site_moments_μB": {"Ti1": 0.15, "Ti2": 0.18, "Ti3": 0.15}, "spin_polarisation_at_fermi_level_percent": 81, "list_of_orders": [{"order": "parallel spins", "energy_meV_per_magnetic_atom": 0}, {"order": "no moments", "energy_meV_per_magnetic_atom": 4.0}]}, "structure": {"cell": {"a": 16.888, "b": 5.644, "c": 6.898, "beta": 105.68}, "sites": [["Ba", "4i", 0.2003, 0, 0.8004], ["Ba", "4i", 0.3997, 0, 0.5968], ["La", "2a", 0, 0, 0], ["Ti", "2c", 0, 0, 0.5], ["Ti", "4i", 0.1998, 0, 0.3015], ["Ti", "4i", 0.4002, 0, 0.0977], ["O", "2b", 0, 0.5, 0], ["O", "4f", 0.25, 0.25, 0.5], ["O", "4i", 0.098, 0, 0.3948], ["O", "4i", 0.2993, 0, 0.1953], ["O", "8j", 0.0481, 0.2445, 0.7075], ["O", "8j", 0.1445, 0.2445, 0.0985]], "relaxed_in": "r²SCAN+U (U = 1.4 eV on Ti)", "starting_structure": "a guess, made by putting other elements into another crystal's structure, and relaxing or resizing it with learned potentials"}, "ground_state": {"method": "r²SCAN+U", "program": "dft", "energy_above_hull_meV_per_atom": 0}, "notes_on_the_results": {"notes": ["By their coarse meshes of k-points, the list's energies can be several meV off.", "The pairs that O bridges at over 140° are Ti–O–Ti at 3.96 Å (180°) and 3.99 Å (175 to 180°).", "This is the lowest state found from 12 collinear starts. The list's distances and energies, per Ti, are from rougher runs with fewer k-points, on the structure relaxed from parallel spins. With the full k-points, and relaxed only where that promised a gain, the best other state lies 4.8 meV per Ti higher.", "The electrons with a U may settle in several states, and this is the lowest that a search found in this cell.", "The ground state's Fermi level lies about 0.4 eV above a gap of about 2.4 eV, with 1 electron between them for every 25 atoms. A functional without exact exchange, or a high symmetry, can spread out a carrier that the real crystal traps. The minority spin has a gap of 2.89 eV, with the Fermi level within 0.05 eV of its upper edge.", "The crystal comes out as a metal with its U, which suits insulators: a U favours moments, and an order of charges or orbitals that would open a gap can be missed."]}}